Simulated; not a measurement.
{"formula": "Fe2Pt3Au", "space_group": "P4/mmm", "property": "magnetocrystalline anisotropy and orbital moments", "method": {"name": "r²SCAN with spin–orbit coupling, in the projected form, by second variation, summed by tetrahedra", "program": "dft", "known_error": "On 20 ferromagnetic metals in our tests, given their measured structures and orders, it had the measured easy direction for 16 and the anisotropy constant within a factor of two for 10, but another order can reverse its sign. r²SCAN has no unique form for spins that can tilt. On 60 random magnets with small cells, in the DFT code but with smearing, older PAW data and coarser k-meshes, the spin–orbit part in its multicollinear form, which we trust less, differed from the projected form's by a median of 21%, and had the other sign for 6. In the projected form, second variation came within 10% of self-consistent runs for 56 of the 58 of those that had both."}, "notes": ["The anisotropy field is 2K/M, the magnetic hardness is √(K/μ₀M²), and the bound on the energy product is for a coercivity as large as that field.", "With so heavy an element, second variation can be a third off a self-consistent result.", "The anisotropy is for 0 K, and includes the dipolar energy. We haven't tested the orbital moments against measurements.", "An element's sites are numbered as they come in the structure.", "The remaining notes are on the crystal's structure and ground state.", "r²SCAN puts the magnetic metals Cr, Fe and Co too low in energy beside many of their compounds, so one that has been made can seem unstable, most of all where that element is among its competing phases.", "r²SCAN can give a metal moments that are too large, or that the real one lacks, and can choose the wrong order."], "caution": "The crystal's structure or ground state is in some doubt; see the notes after the results.", "values": {"anisotropy_constant_MJ_per_m3": 4.72, "anisotropy_energy_meV_per_magnetic_atom": 1.3, "easy_axis": "c", "direction_is_clear_of_the_k_point_error": true, "anisotropy_field_T": 12, "magnetic_hardness_parameter": 2.45, "bound_on_the_energy_product_kJ_per_m3": 197, "spin_magnetisation_T": 0.99, "orbital_moments_μB": {"spins along c": {"Fe": 0.063, "Pt1": 0.088, "Pt2": 0.056, "Au": 0.011}, "spins along a": {"Fe": 0.062, "Pt1": 0.089, "Pt2": 0.076, "Au": -0.002}}}, "structure": {"cell": {"a": 2.77, "c": 11.553}, "sites": [["Fe", "2g", 0, 0, 0.1595], ["Pt", "1c", 0.5, 0.5, 0], ["Pt", "2h", 0.5, 0.5, 0.3117], ["Au", "1b", 0, 0, 0.5]], "relaxed_in": "r²SCAN", "starting_structure": "a calculated one from the Alexandria database"}, "ground_state": {"method": "r²SCAN", "program": "dft", "energy_above_hull_meV_per_atom": 31, "magnetic_order": "ferromagnetic", "kind_of_order_is_decided_in_this_method": false}, "notes_on_the_results": {"notes": ["Spin–orbit coupling is added to the collinear state by second variation. In r²SCAN the spin moments within atomic spheres are Fe 3.35, Pt1 0.44, Pt2 0.31 μB. The magnetic atoms are taken to be those of Fe.", "The easy axis is c. Spins at right angles to it, along a, cost 1.31 meV per magnetic atom more, so K = 4.72 MJ/m³, to within about 0.23 from the k-points and how they are summed.", "In meV per magnetic atom, the energy along a less that along c is made of +1.39 from spin–orbit coupling in second variation with smearing, +0.00 from removing the smearing and −0.09 from the dipolar fields between the atoms (without a sample's shape). Half the change in each element's spin–orbit energy is Fe −0.49, Pt +1.55, Au +0.16. That splits what two elements cause together equally between them, and would add up to the first part if second order were exact.", "Orbital moments are means over a site's atoms, projected on orthogonalised (Löwdin) atomic orbitals, in second variation, and positive where parallel to the atom's spin.", "The dipolar part is summed over the spin density of the run without spin–orbit coupling. It leaves out each atom's field on itself, taking an atom to be all the points that lie nearest to it.", "In its projected form, r²SCAN sees the spin density only along the direction that is being tested, so a tilt of the spins away from that direction has no exchange field.", "The finest k-mesh has 10,800 points. The directions' energies are summed on it by tetrahedra, which have no smearing but converge more slowly with the k-mesh. The density, the spin and orbital moments and the elements' shares have a Gaussian smearing of 0.1 eV. The PAW data and the cutoff, of 627 eV, are the defaults of the DFT code.", "The remaining notes are on the crystal's structure and ground state.", "The magnetic order is undecided, since the lowest states are too close to rank with confidence."]}, "run_times": {"this_property": ["r²SCAN single point (6 atoms, 400 k-points, spin-polarised): 24 s on 4 vCPUs (Intel Xeon).", "NumPy and SciPy, dipolar sum over the spin density: 4 s on 4 vCPUs (Intel Xeon).", "r²SCAN single point with force-theorem magnetic anisotropy, continued from the converged state, 2 runs (6 atoms, 400 k-points, spin-polarised): 3.1 min (3,200-point k-mesh for the non-self-consistent bands) and 6.4 min (10,800-point k-mesh for the non-self-consistent bands) on 4 vCPUs (Intel Xeon).", "Together these used 40 vCPU-minutes."]}}